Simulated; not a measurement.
{"step": "Ti(N(CH3)2)2Cl2* + AlI3* → Ti(N(CH3)2)2Cl* + AlClI3*", "face": "γ-TiAl(110)", "about": "Part of a network of reactions for the thermal atomic layer deposition of TiAl on itself. The slab was cut from the crystal at rev-vdW-DF2's lattice (a = 2.808, c = 4.064 Å), and is 8.4 Å thick, with its lowest 57% of atoms held and Al outermost. Its indices are those of the usual four-atom cell, whose a is √2 times that one. In rev-vdW-DF2 it had the lowest surface energy, by only 1 to 3%, of 8 endings of 5 low-index faces that aren't polar, each in its smallest cell, at chemical potentials midway between those of the film's equilibria with its two neighbouring solids. In rev-vdW-DF2's tests of this slab with Cl, CO and an adatom, a finer k-mesh than the energies' moved an energy of adsorption by up to 0.02 eV (1.3%), a wider cell (where the site was the same) by 0.02 eV (1.4%), and more held layers by 0.09 eV (6.0%), where the percentages are of those energies' mean size. The film is taken to be this form of the crystal, though it may grow in another, or be amorphous. The clean slab has no moment in rev-vdW-DF2, but r²SCAN+rVV10 has a magnetic state that is 5 meV an atom lower, which isn't used.", "method": "Plane-wave PAW DFT in our DFT code. rev-vdW-DF2 made the structures and vibrations, from starts that learned potentials proposed, and r²SCAN+rVV10, optB88-vdW and RPBE are single points on those structures. optB88-vdW is close kin to rev-vdW-DF2, so their agreement shows little, and RPBE has no dispersion, so it binds large fragments too weakly. A star marks what is adsorbed. Each fragment is alone in its cell on a clean face, where a film that grows is crowded and rough. Energies are electronic, with no zero-point energy unless they say so. The slab is Al64Ti48, with its lowest 64 atoms held, in a cell of 1.83 nm² by 27.5 Å, with a dipole correction. Its k-mesh is 2×2 shifted for structures and 2×2 shifted for energies, which are extrapolated from a Gaussian smearing of 0.2 eV. Each energy had a search for lower electronic states. rev-vdW-DF2's also tested for a magnet, and the other methods have spin only where it found one. Wavenumbers are with the slab held still, so by the reduced mass the stretch of a bond to one of its atoms is too low, by up to about half where that atom is much the lighter. Reactants and products are each at their lowest found, and apart, from runs that aren't among those timed here. For a metal complex that any cycle doses, a whole silane, H2, O2, O3 and N2O, that is only among the forms in which it lands from the gas. Atoms count as bonded within 1.22 times the sum of their covalent radii plus 0.1 Å, and hollows of different stacking aren't told apart.", "search": "The learned potential PET-MAD began 36 scans and 80 guesses with the bonds half made, and refined the lowest. Another learned potential climbed from 32 copies of the lowest tops. DFT tried 1 of the lowest paths, and a lower one may exist. Moves between sites and conformers are taken to be faster than the step. One calculator jumped between all these structures, which is the likely cause of any warning on its trajectory's energy.", "known_errors": ["Against 15 barriers of small molecules on Ru, Rh, Ir and NiAl, derived from measurements (three are those of functionals that match molecular beams, one of them RPBE), the mean absolute error was 0.41 eV (46% of the mean size) in rev-vdW-DF2, 0.50 (55%) in r²SCAN+rVV10, 0.35 (39%) in optB88-vdW and 0.16 (18%) in RPBE. On average rev-vdW-DF2 put the 7 from the gas 0.56 eV (77%) too low, the 5 splittings on the surface 0.29 eV (31%) too low and the 3 recombinations 0.28 eV (22%) too high. In rev-vdW-DF2, 29 differences between them of over 0.2 eV (0.87 on average) were 58% off, and 86% had the right sign. So rev-vdW-DF2 missed our pass mark (0.2 eV and 25%, with differences under 50% off and 85% right in sign). RPBE met it. Trends between faces are barely tested. No measured case had a halogen, a precursor or a large ligand, or was on Mo or a silicide.", "In all 26 whole reactions that were checked against tabulated enthalpies (of metal halides, carbonyls and RuO₄), all four methods put the way from the gaseous precursor to the film too far uphill, by a mean 1.6 to 1.9 eV a molecule (47% to 57% of the mean size). Their spread doesn't show this error, and how it's shared among the steps is unknown.", "A random 162 steps were searched again on PET-MAD alone, about three times as hard and from another seed. In rev-vdW-DF2 its top was over 0.1 eV lower (about 14% of a typical barrier) in 24, and that much higher in 11. Only 10 of the lower ones were converged saddles that lead to the products, and those were at most 0.5 eV lower.", "As a test of the program alone, VASP made r²SCAN+rVV10 single points on the same structures for 1099 steps of smaller fragments without spin. Its barriers differed from our DFT code's by a mean 0.004 eV (0.6% of their mean size), and by at most 0.03."], "outcome": "On the lowest proposed path DFT couldn't converge this step's saddle, so the barrier is only an estimate, which may be too high or too low. The top is no stationary point: DFT relaxed it with its reacting coordinates held where PET-MAD's path was highest, and with springs on any other bond within the adsorbate that was about to part. Its distances from the slab were held too, as a first relaxation slid away from that point or was otherwise unsound. ", "in_rev-vdW-DF2": {"apart": {"Ti(N(CH3)2)2Cl2*": "Ti to 4 Al and 1 Ti; N to 1 Al (×2); Cl to 1 Al (×2)", "AlClI3*": "Al to 2 Al and 2 Ti; Cl to 1 Al and 2 Ti; I to 1 Al (×2); I to 2 Al and 2 Ti", "Ti(N(CH3)2)2Cl*": "Ti to 4 Al and 1 Ti; N to 1 Al (×2)"}, "at_the_top": {"bonds_to_the_slab_Å": {"Ti1–Ti(s)": [2.84], "Ti1–Al(s)": [2.85, 2.9, 2.95, 2.95], "N6–Al(s)": [1.96], "N15–Al(s)": [1.96], "Cl20–Al(s)": [2.41], "Cl21–Al(s)": [2.41]}, "own_bonds_Å": {"Ti1–N6": 2.26, "C2–N6": 1.48, "N6–C7": 1.48, "Ti1–N15": 2.27, "C11–N15": 1.48, "N15–C16": 1.48, "Ti1–Cl20": 2.41, "Ti1–Cl21": 2.42, "Al22–I23": 2.48, "Al22–I24": 2.48, "Al22–I25": 2.47}, "bader_charge_e": -1.79, "bader_charges_e": {"Ti1": 1.3, "C2": 0.29, "N6": -1.35, "C7": 0.3, "C11": 0.29, "N15": -1.35, "C16": 0.3, "Cl20": -0.76, "Cl21": -0.76, "Al22": 2.01, "I23": -0.69, "I24": -0.68, "I25": -0.69}, "work_function_eV": {"clean": 4.27, "with_it": 4.0}, "d_band_centre_of_the_bonded_atoms_when_clean_eV": 1.13, "largest_move_of_a_slab_atom_Å": 0.22, "wavenumbers_cm-1": "11i 7i 1i 14 20 26 55 58 62 75 81 121 127 131 140 147 154 180 183 189 206 211 221 236 252 256 266 280 296 299 317 339 343 397 405 422 429 518 521 890 894 1017 1018 1067 1067 1095 1096 1122 1124 1195 1196 1383 1384 1412 1413 1419 1422 1437 1437 1442 1445 1451 1452 2861 2862 2892 2893 2918 2921 2941 2942 3021 3022 3025 3026", "structure_Å": "Ti1 0.00 0.00 1.66; C2 2.99 -0.50 2.71; H3 2.91 -1.43 2.14; H4 2.73 -0.71 3.76; H5 4.05 -0.18 2.69; N6 2.13 0.56 2.15; C7 2.49 1.81 2.86; H8 2.07 2.69 2.37; H9 3.59 1.92 2.87; H10 2.14 1.78 3.91; C11 -3.00 0.52 2.72; H12 -2.72 0.73 3.77; H13 -4.06 0.20 2.72; H14 -2.92 1.45 2.15; N15 -2.15 -0.54 2.14; C16 -2.50 -1.79 2.86; H17 -3.60 -1.91 2.89; H18 -2.13 -1.77 3.91; H19 -2.09 -2.67 2.37; Cl20 0.47 -2.23 2.43; Cl21 -0.48 2.24 2.44; Al22 -0.66 6.90 4.44; I23 1.59 6.96 3.40; I24 -1.01 8.09 6.59; I25 -2.51 5.62 3.42; Ti(s) -0.02 0.00 -1.18; Al(s) 2.33 0.81 0.21; Al(s) -2.38 -0.81 0.21; Al(s) 0.01 2.51 0.10; Al(s) -0.07 -2.51 0.10"}}, "notes": ["AlI3* has no energy, as it relaxed to AlI2* + I*.", "Whatever has over nine atoms other than H is in a wider cell than the rest. Each energy is taken against its own cell's clean slab."], "doubts": ["Some of these results are doubtful; see the notes after them."], "notes_on_the_results": {"doubts": ["AlClI3* is 0.14 eV higher in rev-vdW-DF2 in the lowest pose found with no bond past the usual limit."]}, "run_times": ["a search for a fragment's poses with the learned potential PET-MAD (133 atoms): 1,785 s on 16 vCPUs (AMD EPYC).", "a search for a step's saddles with the learned potential PET-MAD (137 atoms): 3,081 s on 16 vCPUs (Intel Xeon).", "rev-vdW-DF2 search for a saddle and its ends in our DFT code, with the learned potential PET-MAD choosing the steps, 2 runs (137 atoms): 1,642 to 2,144 s each on 16 vCPUs (AMD EPYC).", "rev-vdW-DF2 relaxation of a slab in our DFT code (112 atoms): 58 s on 16 vCPUs (AMD EPYC).", "rev-vdW-DF2 single point on a slab in our DFT code, with a search for lower electronic states, 3 runs (112 to 137 atoms): 32 to 1,179 s each on 16 vCPUs (AMD EPYC, Intel Xeon).", "r²SCAN+rVV10 single point on a slab in our DFT code, with a search for lower electronic states, 2 runs (112 to 137 atoms): 96 to 171 s each on 16 vCPUs (AMD EPYC).", "optB88-vdW single point on a slab in our DFT code, with a search for lower electronic states, 2 runs (112 to 137 atoms): 53 to 180 s each on 16 vCPUs (AMD EPYC, Intel Xeon).", "RPBE single point on a slab in our DFT code, with a search for lower electronic states, 2 runs (112 to 137 atoms): 35 to 129 s each on 16 vCPUs (AMD EPYC, Intel Xeon).", "searches for saddles and their ends with a learned potential, and not DFT (137 atoms): 21 s on one shared H100.", "rev-vdW-DF2 relaxation of a held top in our DFT code, with the learned potential PET-MAD choosing the steps (137 atoms): 390 s on 16 vCPUs (Intel Xeon).", "rev-vdW-DF2 force constants of an adsorbate by finite differences in our DFT code, 5 runs (137 atoms): 684 to 862 s each on 16 vCPUs (AMD EPYC)."]}